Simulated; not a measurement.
{"formula": "Sr2CrO4", "space_group": "Pna2_1", "property": "orbital make-up of the electronic states", "method": {"name": "r²SCAN+U (U = 1 eV on Cr), with Löwdin's projections of the states", "program": "our DFT code", "known_error": "In our tests on eleven compounds of Cr to Ni, VASP's U, which acts on other orbitals than our DFT code's, gave the d states 1 to 9 points more of the valence edge, in one made the lowest empty state another band's, and moved the d states' centre up by up to 0.4 eV and the anion's p down by up to 0.6 in the five where those were compared, while another choice of orbitals often changes a share by 10 to 60% of itself."}, "notes": ["Our DFT code projects the states on free atoms' orbitals, made orthogonal by Löwdin's method, and our own script averages over energy, so counts and shares are approximate.", "A shell's centre is the mean energy of the middle 80% of its filled states, over all its element's atoms, and its marks are the means around their 10% and 90% points. Its count includes its share of the bonds, so a formally empty shell has one too.", "What a shell has below the lowest energy that is counted, as in the 2s bands of N, O and F, is left out, so its count can be short.", "Energies are from the valence-band top, and states are counted down to −12 eV. A shell may have gaps between its marks, so its centre is a mean and needn't be a level. Weight in a distant band can pull a mark far out, and the centre too.", "The U lowers the filled states of the shell that it acts on and raises the empty ones, so these figures depend on its size.", "The shares of the highest filled and the lowest empty state are means over any states that are degenerate with them. Those within 0.3 eV can differ, since a flatter band nearby can outweigh that state.", "The rest of the states lies in shells that aren't named, such as most elements' outer s, or in no orbital, as between the atoms. Most metals' empty p shells aren't projected on, so their neighbours' counts and shares take in part of that weight.", "The empty d shell of Sr is projected on for the shares, and not for the counts.", "The d shell of Sr is wide enough to take in part of the neighbours' states, so its weight in the filled states can be too high.", "The remaining notes are on the crystal's structure and ground state.", "A crystal with this formula and space group has been made, but this one began from another, predicted structure, and needn't have the same arrangement of atoms.", "In our tests on oxides, the gap in r²SCAN with a U missed measured ones by 0.5 eV on average, and was about as often too wide as too narrow.", "r²SCAN+U can choose the wrong magnetic order, or give one to a crystal that really has none."], "caution": "The crystal's structure or ground state is in some doubt; see the notes after the results.", "values": {"filled_shells": {"Cr 3d": {"electrons_per_atom": 4.0, "centre_eV": -3.68, "lower_mark_eV": -5.2, "upper_mark_eV": -0.2}, "O 2p": {"electrons_per_atom": 5.1, "centre_eV": -3.55, "lower_mark_eV": -4.8, "upper_mark_eV": -2.0}}, "shares_within_0.3_eV_of_the_valence_band_top_percent": {"Cr 3d": 50, "O 2p": 43, "Sr 4d": 4, "the rest": 4}, "shares_within_0.3_eV_of_the_conduction_band_bottom_percent": {"Cr 3d": 57, "O 2p": 29, "Sr 4d": 6, "the rest": 7}, "shares_of_the_highest_filled_state_percent": {"Cr 3d": 48, "O 2p": 47, "Sr 4d": 3, "the rest": 3}, "shares_of_the_lowest_empty_state_percent": {"Cr 3d": 59, "O 2p": 26, "Sr 4d": 8, "the rest": 7}, "other_spins_edge_below_the_valence_band_top_eV": 1.93, "other_spins_edge_above_the_conduction_band_bottom_eV": 0.82, "top_and_bottom_have_opposite_spins": false}, "structure": {"cell": {"a": 7.198, "b": 10.023, "c": 5.773}, "sites": [["Sr", "4a", -0.01, 0.1996, 0.0116], ["Sr", "4a", 0.1553, 0.4284, 0.5], ["Cr", "4a", 0.2012, 0.0854, 0.4934], ["O", "4a", 0.0243, 0.9532, 0.8967], ["O", "4a", 0.1595, 0.4405, 0.0399], ["O", "4a", 0.2005, 0.6489, 0.7337], ["O", "4a", 0.2604, 0.7103, 0.2045]], "relaxed_in": "r²SCAN+U (U = 1 eV on Cr)", "starting_structure": "a guess, made by putting other elements into another crystal's structure, and relaxing or resizing it with learned potentials"}, "ground_state": {"method": "r²SCAN+U", "program": "our DFT code", "energy_above_hull_meV_per_atom": 15, "magnetic_order": "ferromagnetic", "kind_of_order_is_decided_in_this_method": false}, "notes_on_the_results": {"notes": ["The remaining notes are on the crystal's structure and ground state.", "The crystal's relaxation moved far from the starting structure.", "The crystal lies 15 meV per atom above another structure of this formula, a measured one (COD 1539958) in space group Pna2_1 too but with its atoms arranged differently.", "The magnetic order is undecided, since the lowest states are too close to rank with confidence.", "The gap depends on the order: in r²SCAN+U and on the same k-points, another state, with opposed spins and no net moment, has a gap that is 0.09 eV wider.", "The electrons with a U may settle in several states, and this is the lowest that a search found in this cell."]}, "run_times": {"this_property": ["Our DFT code, r²SCAN+U single point with density of states, 2 runs (28 atoms, 60 k-points, 480-point k-mesh for the density of states, spin-polarised): 6.6 to 7.5 min each on 16 vCPUs (Intel Xeon).", "Of these, the runs added for the analysis of the shells (methods run: r²SCAN+U) used 2.0 vCPU-hours.", "Of these, the runs added for the analysis of the band edges (methods run: r²SCAN+U) used 1.8 vCPU-hours.", "A calculation may also rest on runs that weren't added for it."]}}